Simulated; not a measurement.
{"formula": "Fe2SbI8", "space_group": "Cm", "property": "Bader charges", "method": {"name": "r²SCAN+U+rVV10 (U = 2.5 eV on Fe), with Bader's analysis of the density", "program": "our DFT code", "known_error": "In our tests on over 100 crystals, our DFT code's and VASP's mean charges of an element differed by 0.01 e in the median, and by about 0.3 e at most, in perchlorates, where our DFT code's match a calculation with all the electrons."}, "notes": ["Sites are numbered by element in the order of the structure's list, and are given only where an element's atoms differ by 0.05 e or more.", "A Bader charge is not an oxidation state: in a salt it's usually smaller, and in an alloy it also counts how the atoms share the space.", "Our own script averages the atoms' charges, and gives any maximum of the density on a bond between two like atoms of a non-metal or metalloid to those atoms.", "The values leave out spin–orbit coupling.", "The remaining notes are on the crystal's structure and ground state.", "In our tests on five chlorides and bromides, the gap in r²SCAN with a U was up to 1.5 eV too narrow.", "With spin–orbit coupling a gap in r²SCAN+U+rVV10 is usually too narrow, so it needn't be nearer the real one than the gap without.", "r²SCAN+U+rVV10 can choose the wrong magnetic order, or give one to a crystal that really has none.", "With a U, an order of the d orbitals can distort a crystal far more than it really does."], "caution": "The crystal's structure or ground state is in some doubt; see the notes after the results.", "values": {"mean_charges_e": {"Fe": 1.07, "Sb": 1.04, "I": -0.4}, "charges_of_unlike_sites_e": {"Fe1": 1.01, "Fe2": 1.13, "I1": -0.41, "I2": -0.37, "I3": -0.39, "I4": -0.53, "I5": -0.38, "I6": -0.36}, "mean_basin_volumes_Å3": {"Fe": 15.0, "Sb": 23.4, "I": 48.0}}, "structure": {"cell": {"a": 14.837, "b": 8.506, "c": 6.97, "beta": 92.56}, "sites": [["Fe", "2a", 0, 0, 0], ["Fe", "2a", 0.3563, 0, 0.2272], ["Sb", "2a", 0.1747, 0, 0.6205], ["I", "2a", 0.0042, 0, 0.3832], ["I", "2a", 0.3606, 0, 0.8584], ["I", "2a", 0.5188, 0, 0.3436], ["I", "2a", 0.837, 0, 0.8704], ["I", "4b", 0.0989, 0.2417, 0.865], ["I", "4b", 0.2694, 0.2411, 0.3538]], "relaxed_in": "r²SCAN+U+rVV10 (U = 2.5 eV on Fe)", "starting_structure": "a calculated one from the Open Quantum Materials Database"}, "ground_state": {"method": "r²SCAN+U+rVV10", "program": "our DFT code", "energy_above_hull_meV_per_atom": 82, "magnetic_order": "antiferromagnetic"}, "notes_on_the_results": {"notes": ["The remaining notes are on the crystal's structure and ground state.", "The crystal's relaxation began in space group C2/m with 11 atoms in the primitive cell, and didn't keep that symmetry.", "The ground state's band edges weren't searched for again with spin–orbit coupling, so its gap with that may be too wide."]}, "run_times": {"this_property": ["Our DFT code, r²SCAN+U+rVV10 single point with Bader charges (22 atoms, 48 k-points, spin-polarised): 6.4 min on 16 vCPUs (Intel Xeon)."]}}